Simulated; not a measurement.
{"conductor": "WC (WC type)", "boundary": "(31-41) twin boundary", "disorientation_deg": 39, "series": ["The resistance of grain boundaries in WC (WC type): twins by 180° about the boundary's normal", "The resistance of the (31-41) twin boundary in WC type conductors"], "method": "Landauer transmission at zero bias between two semi-infinite perfect crystals, from plane-wave PAW DFT in our DFT code, in r²SCAN, PBEsol, LAK (the meta-GGA of Lebeda, Aschebrock and Kümmel) and PBEsol+SOC (with spin–orbit coupling), all on one structure. The junction's potential comes from a slab of 200 atoms, with about 25 Å or more of each crystal, k-points that span 57 Å or more, Fermi–Dirac occupations at 300 K and no search for lower electronic states. Each crystal's potential comes from a bulk run of its own. The plane waves fade out smoothly around 390 eV in r²SCAN, 390 eV in PBEsol, 570 eV in LAK and 390 eV in PBEsol+SOC. The conductance per area, G, is averaged over the electrons' energies at 300 K, with the atoms at rest, and is summed over 1,674 inequivalent k-points in r²SCAN, which the program refined. With G₁ and G₂ the perfect crystals' ballistic conductances, the specific resistance is 1/G − (1/G₁ + 1/G₂)/2, a formula that takes the arriving electrons' directions to be randomised. 1 fΩ m² is 10⁻¹⁵ Ω m². In r²SCAN, PBEsol, LAK and PBEsol+SOC we left out the program's second self-consistent run, at 300 K and on refined k-points.", "structure_found_by": "The clean boundary is flat, ordered and at 0 K. 1,460 trials on interatomic potentials, ranked by the learned potential PET-MAD, proposed its forms, at the crystal's own composition. r²SCAN relaxed the best in a periodic bicrystal, whose boundaries are about 12 Å apart, and this is the lowest that ended soundly, or the simplest that ties with it. It was then set between two perfect crystals at r²SCAN's lattice, which were held at the offset of that bicrystal's grains, and r²SCAN relaxed the 18 Å between them again, in a slab with about 7 Å or more of each.", "tests": "On 15 ordered grain boundaries in 11 conductors, 25 Å of each crystal in the slab changed the resistance by at most 0.5%. Relaxing a region about 10 Å thicker around each of those boundaries changed its resistance by at most 2%. As a second code, SIESTA with TBtrans repeated 200 of our smaller ordered boundaries in PBEsol, on the same structures and by the same formula. Of those, 95 had a guest, and 183 were drawn at random. It gave no result on 2 more. Our DFT code's whole resistance differed from SIESTA's by a median 1.3%, and by at most 20%.", "lab_check": "We found no usable measurement of the resistance of a boundary or fault in such a compound. On elemental metals' clean boundaries this method missed its lab check, as in earlier studies, since real polycrystals resisted up to several times as much.", "results": {"r²SCAN": {"specific_resistance_fOhm_m2": 7.92, "conductance_per_fOhm_m2": 0.08623, "perfect_crystal's_ballistic_conductance_per_fOhm_m2": 0.272, "percent_of_channels_reflected": 68.3, "program's_estimate_of_the_k_sum's_error_in_the_conductance_percent": 0.7}, "PBEsol": {"specific_resistance_fOhm_m2": 6.89, "conductance_per_fOhm_m2": 0.09815, "perfect_crystal's_ballistic_conductance_per_fOhm_m2": 0.304, "percent_of_channels_reflected": 67.7, "program's_estimate_of_the_k_sum's_error_in_the_conductance_percent": 0.7}, "LAK": {"specific_resistance_fOhm_m2": 8.94, "conductance_per_fOhm_m2": 0.07235, "perfect_crystal's_ballistic_conductance_per_fOhm_m2": 0.205, "percent_of_channels_reflected": 64.7, "program's_estimate_of_the_k_sum's_error_in_the_conductance_percent": 0.7}, "PBEsol+SOC": {"specific_resistance_fOhm_m2": 7.77, "conductance_per_fOhm_m2": 0.08768, "perfect_crystal's_ballistic_conductance_per_fOhm_m2": 0.275, "percent_of_channels_reflected": 68.1, "program's_estimate_of_the_k_sum's_error_in_the_conductance_percent": 0.8}}, "range_across_methods_as_percent_of_their_mean": 26.0, "resistivity_that_one_such_boundary_across_a_line_every_10_nm_would_add_uOhm_cm": {"r²SCAN": 79.2, "PBEsol": 68.9, "LAK": 89.4, "PBEsol+SOC": 77.7}, "copper_calculated_likewise": {"boundary": "Σ5 (210)[001] symmetric tilt boundary", "specific_resistance_fOhm_m2": {"r²SCAN": 0.142, "PBEsol": 0.14, "LAK": 0.146}, "this_boundary's_over_that": {"r²SCAN": 56, "PBEsol": 49, "LAK": 61}}, "the_boundary": {"about": "In r²SCAN, for the clean boundary in the periodic bicrystal. A bond joins unlike atoms within 2.75 Å. An atom is disturbed if its neighbours lie, as a root mean square, over a tenth of the shortest bond from their places in either grain.", "lattice_constants_A": [2.913, 2.913, 2.836], "energy_J_m2": 3.717, "excess_volume_A3_per_A2": 0.2, "repeat's_area_A2": 30.7, "the_boundary's_plane_is": "no mirror or glide plane", "disturbed_atoms_per_nm2": 52.2, "net_bonds_missing_per_nm2": 13.0, "shortest_distances_A": {"bicrystal": {"C–C": 1.45, "C–W": 2.08, "W–W": 2.64}, "bulk": {"C–C": 2.84, "C–W": 2.2, "W–W": 2.84}}}, "its_electrons": {"method": "r²SCAN", "percent_reflected_at_0.15_eV_below_the_Fermi_level_at_it_and_0.15_eV_above": [76, 68, 68], "least_and_most_Bader_charge_e": {"between_the_crystals": {"W": [0.73, 1.56], "C": [-1.51, -0.92]}, "in_the_lower_crystal": {"C": -1.49, "W": 1.49}}}, "structure": {"repeat_in_the_plane_A": [[4.0651, 0.0, 0.0], [-0.8258, 7.5454, 0.0]], "lower_crystal": {"fills_the_heights_below_A": 3.512, "vectors_A": [[4.0651, 0.0, 0.0], [-0.8258, 7.5454, 0.0], [-1.9781, 1.9149, 0.6792]], "atoms_A": [["W", 0.049, 1.6, 4.475], ["C", 0.104, 3.234, 5.946]]}, "atoms_between_A": [["W", 1.201, 7.232, 3.795], ["C", 1.147, 5.036, 3.906], ["W", 0.049, 1.6, 4.475], ["C", 3.233, 6.951, 4.588], ["W", 2.136, 3.515, 5.151], ["C", 2.082, 1.32, 5.268], ["W", 0.157, 5.432, 5.831], ["C", 0.103, 3.235, 5.94], ["W", 2.246, 7.346, 6.515], ["C", 2.187, 5.153, 6.62], ["W", 1.094, 1.714, 7.19], ["C", 0.211, 7.065, 7.31], ["W", 3.177, 3.629, 7.858], ["C", 3.127, 1.433, 7.987], ["W", 1.2, 5.546, 8.541], ["C", 1.145, 3.349, 8.638], ["W", -0.776, 7.459, 9.245], ["C", 3.207, 5.278, 9.334], ["W", 2.143, 1.838, 9.912], ["C", 1.261, 7.154, 10.041], ["W", 0.141, 3.728, 10.525], ["C", 0.174, 1.6, 10.73], ["C", 2.151, 3.46, 11.216], ["W", 2.233, 5.615, 11.27], ["W", 0.224, 7.446, 11.887], ["C", 0.256, 5.323, 12.076], ["W", 1.11, 2.381, 12.788], ["C", 1.104, 4.559, 12.966], ["W", 3.065, 0.47, 13.57], ["C", 3.13, 2.543, 13.653], ["W", 0.152, 6.063, 14.249], ["C", 1.033, 0.674, 14.261], ["W", 2.128, 4.145, 14.821], ["C", 2.199, 6.351, 14.989], ["W", 0.051, 2.226, 15.537], ["C", 0.093, 4.403, 15.666], ["W", 2.032, 0.317, 16.234], ["C", 2.09, 2.514, 16.327], ["W", 3.188, 5.943, 16.915], ["C", 0.005, 0.601, 17.017], ["W", 1.103, 4.028, 17.578], ["C", 1.157, 6.226, 17.7], ["W", 3.08, 2.117, 18.261], ["C", 3.135, 4.311, 18.375], ["W", 0.992, 0.202, 18.943], ["C", 1.047, 2.398, 19.052], ["W", 2.145, 5.831, 19.622], ["C", 3.026, 0.483, 19.733], ["W", 0.06, 3.916, 20.3], ["C", 0.113, 6.112, 20.415], ["W", 2.038, 2.003, 20.977], ["C", 2.092, 4.196, 21.093]], "upper_crystal": {"fills_the_heights_above_A": 21.374, "vectors_A": [[-4.0651, 0.0, 0.0], [0.8258, -7.5454, 0.0], [1.9781, -1.9149, 0.6792]], "atoms_A": [["W", 3.19, 5.945, 16.902], ["C", 3.136, 4.311, 18.374]]}}, "run_times": ["r²SCAN relaxation between two leads, in our DFT code (92 atoms): 212 s on 32 vCPUs (AMD EPYC 9755).", "r²SCAN transmission in our DFT code (200 atoms): 249 s on one H100.", "PBEsol transmission in our DFT code (200 atoms): 11,431 s on 32 vCPUs (Intel Xeon).", "LAK transmission in our DFT code (200 atoms): 354 s on one H100.", "PBEsol+SOC transmission in our DFT code (200 atoms): 1,157 s on one H100."]}